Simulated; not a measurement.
{"formula": "Ag2Zn", "space_group": "I4/mmm", "property": "orbital make-up of the electronic states", "method": {"name": "r²SCAN, with Löwdin's projections of the states", "program": "our DFT code", "known_error": "In our tests on 61 crystals, our DFT code and VASP agreed within 0.05 eV on a centre and 1 point on a share nine times in ten, but another choice of orbitals often changes a share by 10 to 60% of itself, and typically moves a centre by 0.1 eV, or by 0.3 for an early metal's d and 0.7 for a metal's p."}, "notes": ["Our DFT code projects the states on free atoms' orbitals, made orthogonal by Löwdin's method, and our own script averages over energy, so counts and shares are approximate.", "A shell's centre is the mean energy of the middle 80% of its filled states, over all its element's atoms, and its marks are the means around their 10% and 90% points. Its count includes its share of the bonds, so a formally empty shell has one too.", "In our tests against measurement (in arXiv:1505.05245 and arXiv:2007.11150), r²SCAN put the d states of Zn and Cd 1.6 to 3.2 eV too high.", "Energies are from the Fermi level, and states are counted down to −12 eV, or −17 for Zn 3d. A shell may have gaps between its marks, so its centre is a mean and needn't be a level. Weight in a distant band can pull a mark far out, and the centre too.", "Densities of states are of both spins, and are converged to about 5%, except beside narrow peaks and in dips. Those at the Fermi level are averaged over about 0.1 eV, so beside a steep edge they take in its tail."], "caution": "Some of these results are doubtful; see the notes after them.", "structure": {"cell": {"a": 2.921, "c": 11.345}, "sites": [["Ag", "4e", 0, 0, 0.3412], ["Zn", "2a", 0, 0, 0]], "relaxed_in": "r²SCAN", "starting_structure": "a calculated one, made by putting other elements into a structure from the Materials Project or the Crystallography Open Database and relaxing it with the learned potential PET-OMat"}, "values": {"filled_shells": {"Ag 4d": {"electrons_per_atom": 9.9, "centre_eV": -5.1, "lower_mark_eV": -6.4, "upper_mark_eV": -3.9}, "Zn 3d": {"electrons_per_atom": 10.0, "centre_eV": -7.81, "lower_mark_eV": -8.1, "upper_mark_eV": -7.0}}, "states_at_the_fermi_level_per_eV_per_atom": 0.28, "mean_states_per_eV_per_atom_in_ranges_from_the_fermi_level": {"−1.5 to 0 eV": 0.27, "−0.3 to 0 eV": 0.27, "0 to 0.3 eV": 0.27, "0 to 1.5 eV": 0.24}, "shares_at_the_fermi_level_percent": {"Ag 4d": 10, "Zn 3d": 1, "the rest": 90}, "states_at_the_fermi_level_per_eV_per_atom_of_its_element": {"Ag 4d": 0.041, "Zn 3d": 0.005}}, "ground_state": {"method": "r²SCAN", "program": "our DFT code", "energy_above_hull_meV_per_atom": 13, "magnetic_order": "none"}, "notes_on_the_results": {"notes": ["Within 1.5 eV of the Fermi level the density of states, per eV and atom and averaged over about 0.1 eV, is highest (0.28) at +0.05 eV. Within 1.5 eV of the Fermi level it is lowest (0.21) at the upper end of that range.", "The rest of the states lies in shells that aren't named, such as most elements' outer s, or in no orbital, as between the atoms. At the Fermi level it is so large that the named shells are a poor description. Most metals' empty p shells aren't projected on, so their neighbours' counts and shares take in part of that weight.", "The remaining notes are on the crystal's structure and ground state.", "The crystal lies 13 meV per atom above another structure of this formula, one from Alexandria in space group P-62m."]}, "run_times": {"this_property": ["Our DFT code, r²SCAN single point with density of states (3 atoms, 13×13×13 k-mesh, 23×23×23 k-mesh for the density of states): 23 s on 4 vCPUs (AMD EPYC)."]}}